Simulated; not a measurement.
{"material": "amorphous Al₅₀Si₃₉Mg₁₁ oxide", "nominal_atomic_percent": {"Al": 18.94, "Mg": 4.17, "O": 62.12, "Si": 14.77}, "how_its_cells_were_made": "The learned potential PET-MAD-S 1.6 cooled 6 melts of about 100 atoms (starting temperature 3500 to 4300 K) at 78 to 94 K/ps, with its pressure corrected to DFT's, to 45% of their starting temperature, and then to 300 K in a few ps. VASP, in r²SCAN+rVV10 without spin, then relaxed each glass's atoms and volume at 0 K. Springs kept the hot anions from pairing. So fast a quench leaves more disorder than a real glass has, and the composition may really crystallise or unmix.", "cell": "Number 4 of 6. One cell's values scatter about the glass's.", "atoms_in_the_cell": {"Al": 18, "Mg": 5, "O": 60, "Si": 14}, "structure": {"method": "A learned potential's quench, last relaxed in r²SCAN+rVV10 by our DFT code.", "cubic_cell_side_angstrom": 10.48, "positions_angstrom": {"Al": [[8.25, 0.23, 6.5], [4.64, 7.98, 10.24], [0.04, 9.28, 7.6], [3.11, 5.64, 1.84], [5.27, 0.32, 7.91], [7.06, 9.7, 9.41], [3.08, 9.34, 6.58], [5.3, 7.7, 7.54], [9.74, 1.99, 1.58], [6.68, 1.39, 1.1], [9.87, 5.59, 4.47], [8.45, 10.41, 3.43], [8.38, 7.37, 7.7], [8.73, 7.24, 2.69], [1.68, 0.97, 4.5], [10.41, 0.01, 10.38], [8.77, 2.88, 9.78], [7.76, 8.17, 5.27]], "Mg": [[1.84, 6.81, 6.88], [3.94, 2.76, 0.32], [2.46, 4.0, 7.75], [4.93, 4.72, 5.61], [10.31, 5.29, 0.99]], "O": [[6.22, 0.55, 10.18], [7.1, 0.02, 7.8], [9.99, 3.29, 7.52], [9.94, 0.56, 7.22], [5.81, 4.43, 7.22], [2.87, 1.28, 10.28], [5.66, 8.58, 1.01], [7.05, 3.1, 3.68], [7.07, 7.96, 3.18], [8.09, 2.45, 0.96], [7.72, 9.91, 4.91], [0.35, 3.34, 1.77], [10.04, 1.72, 10.18], [0.93, 6.17, 5.18], [1.02, 10.23, 9.01], [4.44, 6.04, 0.74], [9.08, 1.6, 3.3], [5.74, 4.04, 9.83], [6.79, 7.47, 6.62], [8.75, 6.94, 4.61], [7.06, 10.46, 2.28], [3.03, 10.41, 5.05], [9.3, 3.98, 4.73], [1.43, 8.76, 6.75], [2.96, 8.36, 10.44], [9.84, 5.86, 2.75], [3.36, 0.04, 7.92], [8.76, 9.76, 10.21], [1.57, 4.1, 3.89], [1.67, 2.07, 8.04], [0.17, 0.37, 1.65], [5.07, 2.06, 8.06], [5.15, 1.46, 4.36], [3.75, 7.71, 6.76], [9.98, 7.86, 8.69], [1.05, 5.36, 7.99], [1.72, 8.71, 2.34], [3.03, 5.01, 6.02], [8.83, 7.07, 0.85], [2.89, 3.89, 1.63], [8.16, 1.81, 5.74], [2.18, 1.73, 3.04], [9.41, 8.98, 2.79], [8.96, 8.8, 6.69], [5.32, 9.04, 8.8], [0.99, 2.05, 5.63], [8.92, 5.74, 7.44], [0.49, 10.24, 4.19], [0.28, 8.62, 0.35], [7.64, 7.93, 9.24], [9.62, 4.49, 9.74], [4.99, 6.62, 8.96], [5.08, 9.97, 6.22], [3.1, 6.18, 3.51], [1.63, 6.36, 1.05], [4.95, 9.44, 3.52], [3.35, 4.38, 9.4], [5.34, 2.29, 1.83], [4.64, 3.99, 3.89], [7.59, 2.8, 8.56]], "Si": [[1.7, 7.98, 0.86], [8.42, 2.71, 4.46], [9.15, 8.11, 10.13], [2.25, 5.37, 4.61], [2.3, 0.79, 8.91], [10.02, 4.81, 8.15], [0.31, 1.98, 7.06], [6.11, 9.05, 2.45], [4.66, 10.48, 4.73], [4.63, 5.25, 9.78], [0.45, 9.62, 2.73], [6.1, 3.3, 8.31], [5.49, 2.75, 3.41], [1.77, 3.2, 2.57]]}}, "density": {"method": "The volume that VASP's r²SCAN+rVV10 gave after the learned potential's quench.", "known_error": "It was 4% from the measured density (root mean square) in 45 oxide glasses and dense films.", "g_per_cm3": 2.83}, "thermal_conductivity": {"method": "Calculated by the harmonic theory of Allen and Feldman, in r²SCAN+rVV10 without spin, by our plane-wave PAW DFT code. That relaxed the cell's atoms again at its volume, to 0.003 eV/Å, and found its force constants by perturbation theory, at 500 eV and Γ. They were interpolated to 4×4×4 wavevectors, with the long-ranged forces of the Born charges. A mode's diffusivity sums its couplings to the others by the heat flux, and we gave that sum's delta function a Gaussian's standard deviation of 1.5 meV, which is four spacings of the lower half of the modes. The modes have Bose–Einstein statistics, and the structure is frozen at every temperature. Anharmonicity, the long free paths of sound waves, any electrons' heat and a film's interfaces are left out.", "known_error": "It usually reads low, and it failed its check on films. For about 55 bulk oxide glasses at room temperature, it gave a median 0.8 of the measured value, and 0.65 to 1.1 for eight in ten. About a quarter of those were measured as diffusivities, which we multiplied by our own heat capacities. For 19 oxide and nitride films the median was 0.8 too, but that range was 0.5 to 1.6, and it predicted the changes between one laboratory's films no better than assuming none. In–Zn and In–Ga–Zn oxides read 0.45 to 0.75, and no oxide of Hf or Zr could be checked. Other temperatures are nearly unchecked, and the cold values can be much lower still, as Si₃N₄'s was at 100 K.", "at_300_k_w_per_m_k": 1.11, "along_x_y_and_z_at_300_k_w_per_m_k": [1.06, 1.12, 1.16], "by_temperature_w_per_m_k": {"100 K": 0.474, "150 K": 0.712, "200 K": 0.888, "250 K": 1.02, "300 K": 1.11, "400 K": 1.24, "500 K": 1.31, "600 K": 1.36}}, "dielectric_response": {"method": "Perturbation theory in r²SCAN+rVV10 by our DFT code, on a shifted 2×2×2 mesh, with the ions' part from the harmonic modes at Γ. One soft mode can dominate that part in a cell.", "known_error": "These weren't themselves checked against measurements. In 356 oxide cells both constants were a median 2% above those of a method in VASP, whose static constant erred by about 25% against measured oxides. That one was 1.6 to 1.8 times too high for five of nine films with much La or Zr, and only 0.4 to 0.6 of the four highest measured constants, those of Nb₂O₅, SrTa₂O₆, LaLuO₃ and a bismuth borate.", "electronic_dielectric_constant": 2.56, "static_dielectric_constant": 7.09, "mean_born_charges_e": {"Al": 2.75, "Mg": 2.07, "O": -1.73, "Si": 3.12}}, "run_times": ["r²SCAN+rVV10 relaxation, perturbation theory with a field and Allen–Feldman sums in our DFT code (97 atoms): 352 s on 16 vCPUs (AMD EPYC)."]}